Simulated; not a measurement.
{"formula": "C17H15N3", "space_group": "P-1", "property": "spin–orbit splittings at the band edges", "method": {"name": "r²SCAN with spin–orbit coupling", "program": "dft", "known_error": "In our tests on 11 semiconductors with no atom heavier than tellurium, r²SCAN's split-off energies were typically 5% under the measured ones (in Carrier and Wei, arXiv:cond-mat/0403409), while its gaps are usually too narrow, and its spin splittings have had only one test against measurement (Sakano et al., arXiv:1205.3005)."}, "notes": ["The bands, and so the gap, were made self-consistent with spin–orbit coupling, with no atom moved.", "The crystal has an inversion, which with time reversal keeps every level twofold, so no band's spins are split.", "Coordinates of k are in the reciprocal axes of the conventional cell.", "The remaining notes are on the crystal's structure and ground state.", "In a crystal of molecules, the gap in r²SCAN+rVV10 was typically 35 to 45% narrower than by G₀W₀ in our tests."], "values": {"r²SCAN_gap_without_the_coupling_eV": 2.26, "r²SCAN_gap_with_the_coupling_eV": 2.26, "valence_top_at": "zone-boundary point k = (0.5, 0, −0.5)", "conduction_bottom_at": "near k = (0.15, −0.21, 0.46)", "valence_spin_splitting_meV": 0, "valence_spin_splitting_coefficient_α_eV_Å": 0, "conduction_spin_splitting_meV": 0, "conduction_spin_splitting_coefficient_α_eV_Å": 0}, "structure": {"cell": {"a": 8.016, "b": 9.145, "c": 9.998, "alpha": 109.28, "beta": 103.14, "gamma": 106.73}, "sites": [["C", "2i", 0.006, 0.2693, 0.0136], ["C", "2i", 0.0601, 0.3947, 0.6929], ["C", "2i", 0.0823, 0.046, 0.7969], ["C", "2i", 0.0901, 1.003, 0.1839], ["C", "2i", 0.1144, 0.5496, 0.8124], ["C", "2i", 0.1205, 0.7282, 0.3575], ["C", "2i", 0.1299, 0.8936, 0.0746], ["C", "2i", 0.183, 0.3173, 0.9987], ["C", "2i", 0.1965, 0.358, 0.6189], ["C", "2i", 0.1972, 0.535, 0.1749], ["C", "2i", 0.2214, 0.2042, 0.8892], ["C", "2i", 0.2471, 0.6962, 0.2909], ["C", "2i", 0.2592, 0.4722, 0.5408], ["C", "2i", 0.3102, 0.6747, 0.8758], ["C", "2i", 0.3545, 0.7559, 0.7687], ["C", "2i", 0.409, 0.648, 0.6479], ["C", "2i", 0.4238, 0.8211, 0.3276], ["H", "2i", 0.1088, 0.9588, 0.709], ["H", "2i", 0.1312, 0.2263, 0.5357], ["H", "2i", 0.1375, 0.4826, 0.4746], ["H", "2i", 0.1617, 0.8516, 0.4476], ["H", "2i", 0.1946, 0.1296, 0.2548], ["H", "2i", 0.2611, 0.9378, 0.0593], ["H", "2i", 0.2355, 0.7792, 0.7158], ["H", "2i", 0.32, 0.3685, 0.7022], ["H", "2i", 0.3156, 0.41, 0.4595], ["H", "2i", 0.3414, 0.7681, 0.9886], ["H", "2i", 0.3546, 0.2425, 0.8748], ["H", "2i", 0.4005, 0.6071, 0.8904], ["H", "2i", 0.4501, 0.716, 0.581], ["H", "2i", 0.4692, 0.8797, 0.8351], ["H", "2i", 0.4675, 0.3668, 0.2938], ["N", "2i", 0.0151, 0.4136, 0.1283], ["N", "2i", 0.2981, 0.4805, 0.0993], ["N", "2i", 0.4327, 0.0784, 0.6476]], "relaxed_in": "r²SCAN+rVV10", "starting_structure": "a measured one from the Crystallography Open Database"}, "ground_state": {"method": "r²SCAN+rVV10", "program": "dft", "energy_above_hull_meV_per_atom": 178, "magnetic_order": "none"}, "notes_on_the_results": {"notes": ["Without the coupling, neither edge is a threefold level that lies clear of the other bands, so no split-off energy is given."]}, "run_times": {"this_property": ["r²SCAN single point, 2 runs (70 atoms): 6 s (18 k-points) and 44 s (80 k-points) on 16 vCPUs.", "r²SCAN single point with band energies, 3 runs (70 atoms, 18 k-points): from 14 s (bands at 46 k-points) to 33 s (bands at 97 k-points) on 16 vCPUs, summing to 73 s.", "r²SCAN+SOC single point with band energies (70 atoms, 18 k-points, with a search for the band edges over many further k-points): 43 s on 16 vCPUs (Intel Xeon).", "Together these used 44 vCPU-minutes."]}}